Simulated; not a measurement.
{"formula": "BaSrPtGa", "space_group": "R3m", "property": "one free layer's structure and bands, and the energy to peel it off the crystal", "method": {"name": "r²SCAN+rVV10", "program": "dft", "known_error": "Layers with moments or a Hubbard U are all but untested against measurement, and in our tests of r²SCAN+rVV10 on others its exfoliation energies lay within the wide scatter of measurements for three crystals and 35% under the one measurement for a fourth, and of gapless layers only graphene has been compared, whose work function it put 0.3 eV too low."}, "notes": ["The layer is polar, so its work functions are for its lower face and then its upper one, by the heights in its structure.", "The layer's values leave out spin–orbit coupling.", "The free layer keeps the order of spins that it has within the crystal, and no other was tried.", "r²SCAN can give a metal moments that the real one lacks, so the layer's may be false, and so may the bands that it has with them.", "The layer was relaxed with about 14 Å of vacuum between its images, keeping its symmetry, and wasn't tested for distortions or unstable vibrations. Its cell is converged to about 0.3% by its stress, with any steps made between relaxations in fixed cells.", "The space group and the ground state are the bulk crystal's, as are the sizes of the errors in the later notes, though their warnings about the method hold for the layer too."], "caution": "Some of these results are doubtful; see the notes after them.", "structure": {"free_layer": {"layer_group_in_its_standard_setting": "p3m1", "cell": {"a": 4.487, "b": 4.487, "gamma": 120.0}, "columns": ["element", "x", "y", "height_Å"], "atoms": [["Ba", 0.0, 0.0, -1.98], ["Sr", 0.0, 0.0, 1.98], ["Pt", 0.3333, 0.6667, 0.121], ["Ga", 0.6667, 0.3333, 0.101]], "relaxed_in": "r²SCAN+rVV10"}, "bulk_crystal": {"cell": {"a": 4.434, "c": 25.066}, "sites": [["Ba", "3a", 0, 0, 0], ["Sr", "3a", 0, 0, 0.1655], ["Pt", "3a", 0, 0, 0.4195], ["Ga", "3a", 0, 0, 0.7534]], "relaxed_in": "r²SCAN+rVV10", "starting_structure": "a calculated one from the Alexandria database"}}, "values": {"exfoliation_energy_meV_per_Å2": 35.0, "exfoliation_energy_meV_per_atom": 149, "exfoliation_energy_from_a_better_stacking_meV_per_Å2": 35.7, "layer_band_gap_eV": 0.0, "layer_states_at_fermi_level_per_eV_per_atom": 1.0, "layer_work_function_eV": [2.7, 2.65], "layer_step_in_vacuum_level_eV": 0.05, "layer_magnetic_order": "ferromagnetic", "layer_net_moment_μB_per_formula_unit": 0.51, "layer_thickness_between_outermost_nuclei_Å": 3.96, "layer_strain_when_freed_percent": 1.2, "layer_spacing_in_the_crystal_Å": 8.36, "shortest_contact_between_layers_Å": 4.92}, "ground_state": {"method": "r²SCAN+rVV10", "program": "dft", "energy_above_hull_meV_per_atom": 37, "magnetic_order": "ferromagnetic", "kind_of_order_is_decided_in_this_method": false}, "notes_on_the_results": {"notes": ["Those differ slightly, which adds to the error of any difference between the runs, and can by itself fail a check.", "By an estimate from runs of rigid layers, the crystal would gain 0.8 meV/Å² by sliding its layers to another stacking.", "The shortest contact between the crystal's layers is Ba–Sr, which may be partly a chemical bond, unlike those in the van der Waals crystals of our tests.", "The remaining notes are on the crystal's structure and ground state.", "The magnetic order is undecided, since no order with opposed spins was tried. DFT often gives a metal weak moments that the real one lacks, so this one's may not be real."]}, "run_times": {"this_property": ["r²SCAN+rVV10 single point, 5 runs (4 atoms, 1,352 k-points, spin-polarised): 50 to 75 s each on 16 vCPUs (AMD EPYC), summing to 5.3 min.", "r²SCAN+rVV10 single point, 3 runs (4 atoms, 169 k-points, spin-polarised, cell with vacuum): 1.8 to 5.7 min each on 4 vCPUs (AMD EPYC), summing to 12 min.", "r²SCAN+rVV10 relaxation in a fixed cell, 3 runs (4 atoms, 169 k-points, spin-polarised, cell with vacuum): from 63 s (3 steps) to 1.9 min (6 steps) on 16 vCPUs (AMD EPYC), summing to 4.2 min.", "r²SCAN+rVV10 single point with band energies (4 atoms, 169 k-points, bands at 111 k-points, spin-polarised, cell with vacuum): 62 s on 16 vCPUs (AMD EPYC).", "Together these used 3.6 vCPU-hours."]}}